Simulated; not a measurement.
{"formula": "Fe3OF5", "space_group": "P1", "property": "magnetic ground state among collinear orders", "method": {"name": "r²SCAN+U (U = 2.5 eV on Fe)", "program": "dft", "known_error": "On oxides and halides with a U in our tests, it told rightly whether a magnet has a net moment or is an antiferromagnet in 158 of 184, missed measured ordered moments by 0.3 μB on average, and gave an order to 10 of 11 that really have none. Its competing phases and elements may have used any of our builds. Put on one zero, their energies agreed within 0.13 meV per atom in nine of ten, but about one magnetic run in fifty ended in another state."}, "notes": ["The moments are spins alone, and a site's is that within a sphere whose radius is about 0.4 of its atom's shortest bond.", "A label such as Fe1 counts that element's sites, in the structure's order.", "In our tests on five chlorides and bromides, the gap in r²SCAN with a U was up to 1.5 eV too narrow. We have tested no fluoride, whose gap may be several eV too narrow."], "caution": "Some of these results are doubtful; see the notes after them.", "values": {"magnetic_order": "ferrimagnetic", "kind_of_order_is_decided_in_this_method": true, "net_moment_μB_per_formula_unit": 0.0, "site_moments_μB": {"Fe1": 3.44, "Fe2": 3.88, "Fe3": -3.8, "Fe4": -3.45, "Fe5": -3.44, "Fe6": 3.31, "O1": 0.12, "O2": -0.2, "F2": 0.05, "F4": -0.04, "F6": -0.03, "F10": 0.04}, "list_of_orders": [{"order": "the ground state's order (spins opposed in none of the Fe1–Fe2 pairs at 3.01 Å, none of the Fe3–Fe4 pairs at 3.04 Å, none of the Fe4–Fe5 pairs at 3.28 Å, all of the Fe3–Fe6 pairs at 3.43 Å, all of the Fe2–Fe3 pairs at 3.51 Å, all of the Fe2–Fe5 pairs at 3.63 Å and all of the Fe1–Fe3 pairs at 3.78 Å)", "energy_meV_per_magnetic_atom": -79}, {"order": "spins opposed in none of the Fe1–Fe2 pairs at 3.01 Å, all of the Fe3–Fe4 pairs at 3.04 Å, none of the Fe4–Fe5 pairs at 3.28 Å, all of the Fe3–Fe6 pairs at 3.43 Å, all of the Fe2–Fe3 pairs at 3.51 Å, all of the Fe2–Fe5 pairs at 3.63 Å and all of the Fe1–Fe3 pairs at 3.78 Å", "energy_meV_per_magnetic_atom": -77}, {"order": "spins opposed in none of the Fe1–Fe2 pairs at 3.01 Å, none of the Fe3–Fe4 pairs at 3.04 Å, all of the Fe4–Fe5 pairs at 3.28 Å, all of the Fe3–Fe6 pairs at 3.43 Å, all of the Fe2–Fe3 pairs at 3.51 Å, all of the Fe2–Fe5 pairs at 3.63 Å and all of the Fe1–Fe3 pairs at 3.78 Å", "energy_meV_per_magnetic_atom": -75}, {"order": "parallel spins", "energy_meV_per_magnetic_atom": 0}]}, "structure": {"cell": {"a": 4.697, "b": 5.684, "c": 7.961, "alpha": 91.7, "beta": 90.36, "gamma": 90.05}, "sites": [["Fe", "1a", 0, 0, 0], ["Fe", "1a", 0.0093, 0.6822, 0.6903], ["Fe", "1a", 0.4446, 0.5207, 0.0205], ["Fe", "1a", 0.4815, 0.8362, 0.3348], ["Fe", "1a", 0.4958, 0.1898, 0.665], ["Fe", "1a", 0.9914, 0.3646, 0.3259], ["O", "1a", 0.2008, 0.7075, 0.8915], ["O", "1a", 0.2903, 0.5424, 0.2316], ["F", "1a", 0.1818, 0.0434, 0.2363], ["F", "1a", 0.1816, 0.3962, 0.5835], ["F", "1a", 0.2754, 0.8891, 0.5708], ["F", "1a", 0.2944, 0.2201, 0.9048], ["F", "1a", 0.6881, 0.1575, 0.4308], ["F", "1a", 0.6919, 0.8, 0.0929], ["F", "1a", 0.6956, 0.4874, 0.775], ["F", "1a", 0.7748, 0.3083, 0.0873], ["F", "1a", 0.7914, 0.6632, 0.4623], ["F", "1a", 0.7918, 0.9746, 0.7558]], "relaxed_in": "r²SCAN+U (U = 2.5 eV on Fe)", "starting_structure": "a calculated one from the Alexandria database"}, "ground_state": {"method": "r²SCAN+U", "program": "dft", "energy_above_hull_meV_per_atom": 37}, "notes_on_the_results": {"notes": ["By their coarse meshes of k-points, the list's energies can be several meV off.", "Another structure of this formula, one from the Materials Project in space group C2/m, lies 23 meV per atom below the crystal.", "Spins are parallel out to 3.36 Å, and opposed in all of the Fe3–Fe6 pairs at 3.38 Å and in all of the Fe1–Fe3 pairs at 3.44 Å. The pairs that F bridges at over 140° are Fe–F–Fe at 3.77 to 3.95 Å (140 to 141°), all opposed.", "This is the lowest state found from 50 collinear starts. The list's distances and energies, per Fe, are from rougher runs with fewer k-points, on the structure relaxed from parallel spins. With the two compared states relaxed and with the full k-points, this state lies 83 meV per Fe below parallel spins. The list leaves out further states, from −73 up.", "The electrons with a U may settle in several states, and this is the lowest that a search found in this cell."]}}